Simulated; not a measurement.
{"formula": "Pb2Bi2Te4S", "space_group": "P-3m1", "property": "band gap under pressure", "method": {"name": "r²SCAN+rVV10, from cells of slightly less and more volume with the shape and atoms relaxed, at 0 K", "program": "dft", "known_error": "In our tests of r²SCAN on nine mostly stiff crystals without moments, the gap's dE/d ln V was on average 1.0 eV from the measured one and its dE/dP 7 meV per GPa, though a soft crystal's error per GPa can be many times that."}, "notes": ["Its molecules, chains or layers are only weakly bound to one another, so the modulus, and any slope per GPa, is rough.", "The remaining notes are on the crystal's structure and ground state.", "The ground state's two gaps alone don't show whether spin–orbit coupling has inverted the bands.", "Without spin–orbit coupling, the gap in r²SCAN+rVV10 of a compound of Pb, Bi or Po can be far wider than the real one, as it is in PbTe and Bi₂Te₃.", "With spin–orbit coupling a gap in r²SCAN+rVV10 is usually too narrow, unless the bands are inverted, so it needn't be nearer the real one than the gap without."], "caution": "Some of these results are doubtful; see the notes after them.", "values": {"gap_slope_with_pressure_meV_per_GPa": -140, "gap_slope_with_log_volume_eV": 4.71, "least_direct_gap_slope_with_log_volume_eV": 4.71, "hydrostatic_bulk_modulus_GPa": 33.6}, "structure": {"cell": {"a": 4.394, "c": 17.651}, "sites": [["Pb", "2d", "1/3", "2/3", 0.0914], ["Bi", "2c", 0, 0, 0.3189], ["Te", "2d", "1/3", "2/3", 0.4154], ["Te", "2d", "1/3", "2/3", 0.797], ["S", "1a", 0, 0, 0]], "relaxed_in": "r²SCAN+rVV10", "starting_structure": "a calculated one, made by putting other elements into a structure from the Materials Project or the Crystallography Open Database and relaxing it with the learned potential PET-OMat"}, "ground_state": {"method": "r²SCAN+rVV10", "program": "dft", "energy_above_hull_meV_per_atom": 10, "band_gap_eV": 0.79, "band_gap_with_spin_orbit_eV": 0.09, "magnetic_order": "none"}, "notes_on_the_results": {"notes": ["With 2% less and more volume (steps of 0.02 in ln V), and the shape and atoms relaxed, the pressure changes by +0.75 and −0.60 GPa, which is a bulk modulus of 33.6 GPa. Each 1% of volume changes a by 0.20% and c by 0.59%.", "The r²SCAN+rVV10 gap changes by −90 meV when squeezed and by +98 meV when stretched, so dE/d ln V is 4.71 eV and dE/dP is −140.3 meV per GPa.", "The gap stays direct, so the least direct gap has nearly the same slope.", "Spin–orbit coupling more than halves the gap in r²SCAN+rVV10, so these values, which leave it out, may be far off."]}, "run_times": {"this_property": ["r²SCAN+rVV10 relaxation in a fixed cell, 5 runs (9 atoms, 225 k-points): from 8 s (3 steps) to 29 s (5 steps) on 16 vCPUs (Intel Xeon), summing to 92 s.", "r²SCAN+rVV10 single point with band energies, 3 runs (9 atoms, 98 k-points, bands at 26 k-points): 17 s each on 4 vCPUs (Intel Xeon), summing to 51 s.", "Together these used 28 vCPU-minutes."]}}